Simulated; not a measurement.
{"material": "amorphous In₅₃Al₂₅Sn₂₂ oxide", "family": "amorphous oxide semiconductors", "design": {"base": "In", "second": "Sn", "second_percent": 22, "third": "Al", "third_percent": 25, "fourth": null, "fourth_percent": 0}, "nominal_atomic_percent": {"Al": 9.58, "In": 20.31, "O": 61.69, "Sn": 8.43}, "method": "One cell of this glass, which learned potentials quenched from the melt and DFT then relaxed. One cell's values scatter about the glass's. Springs kept the hot anions from pairing. So fast a quench leaves more disorder than a real glass has, and the composition may really crystallise or unmix. VASP then calculated the cells in r²SCAN+rVV10 at one k-point, without spin. A cell counts as relaxed if no force is over 0.15 eV/Å. A learned potential proposes how the ions follow a strain or a field, and directions in which it slides are pinned. That can leave one cell's modulus a fifth too high. The moduli are Voigt's averages, an upper bound. Neighbours are counted within 1.32 times the cation's usual distance to its three nearest anions, and their means are over the cations. The mean bond length averages each kind of bond's median. The formation energy is from the elements' crystals and molecules, whose runs had their own cutoff and k-meshes, with no correction. The electrons' responses are plain r²SCAN's. ε∞ is from our DFT code, by perturbation theory on a 3×3×3 mesh, with the cells as VASP had relaxed them. The ions' part of κ is VASP's, with Born charges from a finite field at one k-point. The spectrum is VASP's, of independent electrons on a 3×3×3 mesh, with the empty bands raised by HSE06's shift. Tauc's line is fitted where α is 30,000 to 200,000 per cm, and no gap is given where it ends well below the cells' lowest transitions. The index is at 633 nm, from our DFT code's ε∞, with that spectrum's dispersion.", "check_against_measurements": {"summary": "Against measurements on dense films and bulk glasses of oxides and oxynitrides, this method's mean error, and its root-mean-square error in a change, were: density 1% low and 5% (45 cases); Young's modulus 18% low and 21% (29 cases); index 1% high and 3% (34 cases); dielectric constant κ 3% low and 37% (76 cases); Tauc gap 13% low and 23% (31 cases, and 1 with no value). Over amorphous materials of all sorts, they were 1% high and 2% for 50 bond lengths, and 1% high and 13% for 53 coordination numbers. No formation energy or thermal conductivity was compared. Those cases had ε∞ from VASP's finite field at one k-point, so the index and κ with our DFT code's ε∞ haven't been compared with measurements.", "properties": {"density": {"bar": "met", "least_change_taken_as_resolved": "12%"}, "Young's modulus": {"bar": "missed, with an error in a change of 21% (23% among films), against a bar of 11% and 64% for predicting no change", "least_change_taken_as_resolved": "26%"}, "refractive index": {"bar": "missed, with an error in a change of 4.1% among films, against a bar of 3.5% and 19% for predicting no change", "least_change_taken_as_resolved": "7%"}, "dielectric constant κ": {"bar": "missed, with an error in a change of 37% (45% among films), against a bar of 15% and 90% for predicting no change", "least_change_taken_as_resolved": "57%"}, "mean bond length": {"bar": "missed, with an error in a change of 2.7% among films, against a bar of 2% and 22% for predicting no change", "least_change_taken_as_resolved": "4%"}, "mean coordination number": {"bar": "missed, with an error in a change of 13% (15% among films), against a bar of 10% and 69% for predicting no change", "least_change_taken_as_resolved": "17%"}}}, "atoms_in_the_cell": {"Al": 10, "In": 20, "O": 61, "Sn": 8}, "density_g_per_cm3": 6.107, "youngs_modulus_gpa": 128.673, "mean_coordination": 5.526, "mean_bond_length_angstrom": 2.056, "formation_energy_ev_per_atom": -2.138, "static_dielectric_constant": 15.015, "refractive_index": 2.055, "bulk_modulus_gpa": 122.857, "shear_modulus_gpa": 48.54, "electronic_dielectric_constant": 4.041, "hse06_gap_between_levels_at_gamma_ev": 2.502, "failures": [], "structure_from_the_learned_potential": {"cubic_cell_side_angstrom": 10.692, "positions_angstrom": {"Al": [[9.319, 5.779, 9.568], [1.79, 5.9, 2.932], [8.732, 3.043, 8.094], [4.478, 4.886, 4.039], [2.792, 10.052, 8.019], [10.499, 6.748, 4.851], [6.729, 4.129, 6.095], [8.577, 1.18, 10.605], [9.509, 6.545, 2.052], [1.401, 8.575, 2.613]], "In": [[5.625, 9.982, 6.584], [2.165, 3.032, 3.119], [7.958, 8.927, 8.336], [9.631, 9.525, 4.973], [5.371, 0.581, 10.035], [5.04, 1.562, 2.991], [4.056, 4.775, 0.87], [4.248, 2.21, 6.143], [2.212, 10.567, 4.995], [1.876, 0.464, 0.16], [6.075, 3.703, 9.07], [10.369, 0.962, 2.452], [4.525, 7.89, 3.055], [0.366, 3.768, 0.521], [7.498, 3.572, 1.455], [9.64, 4.081, 4.129], [10.166, 8.911, 10.645], [0.51, 7.7, 7.937], [6.268, 6.865, 0.068], [7.217, 6.679, 3.72]], "O": [[4.074, 4.105, 9.649], [8.357, 4.391, 9.141], [9.155, 1.557, 8.991], [9.957, 9.673, 8.403], [8.582, 0.317, 6.17], [1.321, 2.049, 1.465], [4.117, 6.568, 10.42], [10.133, 7.896, 6.154], [2.007, 6.226, 7.028], [5.577, 0.206, 1.559], [9.2, 7.457, 3.811], [1.179, 3.493, 9.326], [9.14, 7.531, 9.516], [7.033, 2.176, 2.94], [4.469, 8.189, 7.085], [6.448, 10.359, 8.492], [7.119, 8.499, 6.407], [2.679, 4.864, 4.084], [6.934, 2.073, 10.473], [9.797, 5.461, 0.544], [7.856, 7.503, 1.482], [3.244, 1.549, 4.206], [2.493, 3.165, 6.993], [8.051, 10.159, 0.286], [2.679, 7.261, 2.118], [0.017, 7.903, 1.687], [3.571, 1.604, 10.608], [0.179, 2.49, 3.802], [5.289, 3.673, 5.075], [7.223, 5.799, 5.592], [6.679, 7.259, 8.799], [1.94, 8.95, 6.934], [1.655, 0.689, 8.614], [4.542, 6.467, 5.087], [10.629, 5.72, 8.436], [6.261, 4.783, 0.324], [10.469, 0.195, 0.441], [9.276, 2.454, 1.062], [8.07, 3.266, 5.126], [7.168, 2.902, 7.353], [0.428, 0.287, 5.85], [5.312, 5.905, 2.767], [4.292, 3.473, 2.546], [2.398, 9.584, 1.414], [0.695, 9.984, 3.484], [5.816, 0.831, 5.088], [1.414, 8.363, 9.765], [5.674, 4.947, 7.405], [8.296, 5.088, 2.737], [1.999, 4.715, 1.538], [3.636, 0.188, 6.663], [3.721, 9.775, 9.512], [4.753, 2.005, 8.203], [3.445, 8.995, 4.437], [6.411, 8.671, 3.616], [0.059, 5.599, 3.089], [5.273, 8.44, 1.083], [8.597, 10.653, 3.361], [10.545, 5.163, 5.649], [1.41, 7.356, 4.238], [10.244, 2.875, 7.156]], "Sn": [[7.021, 9.476, 1.87], [5.972, 6.838, 6.926], [10.433, 0.794, 7.603], [7.717, 1.365, 4.698], [3.2, 8.243, 0.086], [2.961, 7.503, 5.844], [2.961, 2.65, 8.951], [0.928, 4.461, 7.24]]}}, "structure_relaxed_by_dft": {"cubic_cell_side_angstrom": 10.689, "positions_angstrom": {"Al": [[9.329, 5.774, 9.574], [1.784, 5.902, 2.925], [8.726, 3.029, 8.087], [4.484, 4.882, 4.026], [2.812, 10.059, 8.01], [10.51, 6.742, 4.852], [6.728, 4.119, 6.1], [8.59, 1.173, 10.604], [9.497, 6.546, 2.062], [1.398, 8.576, 2.62]], "In": [[5.638, 9.977, 6.54], [2.152, 3.035, 3.123], [7.956, 8.937, 8.338], [9.591, 9.498, 4.973], [5.385, 0.566, 10.035], [5.035, 1.578, 2.975], [4.056, 4.792, 0.876], [4.241, 2.211, 6.144], [2.2, 10.571, 4.991], [1.86, 0.462, 0.162], [6.072, 3.695, 9.08], [10.359, 0.952, 2.454], [4.523, 7.904, 3.043], [0.362, 3.762, 0.523], [7.504, 3.587, 1.45], [9.623, 4.086, 4.143], [10.145, 8.903, 10.656], [0.519, 7.711, 7.946], [6.279, 6.874, 0.071], [7.207, 6.682, 3.738]], "O": [[4.066, 4.102, 9.659], [8.375, 4.39, 9.125], [9.149, 1.544, 8.981], [9.961, 9.663, 8.399], [8.553, 0.301, 6.142], [1.322, 2.037, 1.473], [4.118, 6.571, 10.407], [10.149, 7.891, 6.158], [2.014, 6.221, 7.011], [5.588, 0.209, 1.564], [9.192, 7.458, 3.829], [1.174, 3.473, 9.329], [9.122, 7.521, 9.525], [7.03, 2.192, 2.929], [4.487, 8.186, 7.063], [6.432, 10.348, 8.466], [7.146, 8.489, 6.392], [2.684, 4.876, 4.076], [6.939, 2.07, 10.466], [9.781, 5.456, 0.56], [7.866, 7.516, 1.492], [3.231, 1.555, 4.197], [2.492, 3.167, 6.996], [8.032, 10.153, 0.263], [2.678, 7.258, 2.109], [0.011, 7.9, 1.699], [3.575, 1.581, 10.618], [0.16, 2.492, 3.797], [5.287, 3.677, 5.077], [7.235, 5.785, 5.602], [6.677, 7.265, 8.797], [1.957, 8.944, 6.945], [1.661, 0.682, 8.612], [4.553, 6.462, 5.079], [10.657, 5.729, 8.46], [6.267, 4.793, 0.32], [10.44, 0.199, 0.434], [9.275, 2.457, 1.063], [8.06, 3.261, 5.13], [7.159, 2.887, 7.354], [0.411, 0.278, 5.844], [5.312, 5.916, 2.754], [4.295, 3.494, 2.555], [2.393, 9.585, 1.421], [0.682, 9.982, 3.482], [5.81, 0.836, 5.059], [1.403, 8.359, 9.792], [5.683, 4.942, 7.415], [8.285, 5.103, 2.746], [1.987, 4.715, 1.536], [3.642, 0.188, 6.648], [3.725, 9.761, 9.503], [4.751, 1.998, 8.203], [3.437, 8.999, 4.43], [6.405, 8.678, 3.629], [0.053, 5.603, 3.104], [5.279, 8.456, 1.074], [8.568, 10.627, 3.32], [10.547, 5.158, 5.659], [1.416, 7.358, 4.226], [10.241, 2.871, 7.15]], "Sn": [[7.038, 9.486, 1.885], [5.992, 6.833, 6.932], [10.443, 0.789, 7.604], [7.712, 1.368, 4.675], [3.202, 8.244, 0.087], [2.975, 7.501, 5.84], [2.968, 2.641, 8.963], [0.933, 4.459, 7.256]]}}, "run_times": ["r²SCAN response to a field in our DFT code, 4 runs (99 to 102 atoms): 27 to 29 s each on one H100."]}